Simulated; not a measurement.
{"formula": "Ca2Mg2As3", "space_group": "C2/m", "property": "band gap under pressure", "method": {"name": "r²SCAN, from cells of slightly less and more volume with the shape and atoms relaxed, at 0 K", "program": "dft", "known_error": "In our tests of r²SCAN on nine mostly stiff crystals without moments, the gap's dE/d ln V was on average 1.0 eV from the measured one and its dE/dP 7 meV per GPa, though a soft crystal's error per GPa can be many times that."}, "caution": "Some of these results are doubtful; see the notes after them.", "values": {"gap_slope_with_pressure_meV_per_GPa": 8.6, "gap_slope_with_log_volume_eV": -0.44, "least_direct_gap_slope_with_log_volume_eV": -0.63, "hydrostatic_bulk_modulus_GPa": 51.5}, "structure": {"cell": {"a": 15.812, "b": 4.328, "c": 11.949, "beta": 125.87}, "sites": [["Ca", "4i", 0.1178, 0, 0.4683], ["Ca", "4i", 0.2314, 0, 0.8289], ["Mg", "4i", 0.0876, 0, 0.1591], ["Mg", "4i", 0.4527, 0, 0.1828], ["As", "4i", 0.1261, 0, 0.9732], ["As", "4i", 0.3456, 0, 0.6874], ["As", "4i", 0.4174, 0, 0.3791]], "relaxed_in": "r²SCAN", "starting_structure": "a calculated one from the Alexandria database"}, "ground_state": {"method": "r²SCAN", "program": "dft", "energy_above_hull_meV_per_atom": 45, "band_gap_eV": 0.74, "magnetic_order": "none"}, "notes_on_the_results": {"notes": ["With 2% less and more volume (steps of 0.02 in ln V), and the shape and atoms relaxed, the pressure changes by +1.07 and −0.99 GPa, which is a bulk modulus of 51.5 GPa. Each 1% of volume changes a by 0.38%, b by 0.29% and c by 0.27%, and the angles too.", "The r²SCAN gap changes by +8 meV when squeezed and by −10 meV when stretched, so dE/d ln V is −0.44 eV and dE/dP is 8.6 meV per GPa.", "The least direct gap changes by +11 meV when squeezed and by −14 meV when stretched, so its dE/d ln V is −0.63 eV and its dE/dP is 12.2 meV per GPa.", "A slope of under 1 eV in the volume is within the method's error, so even its sign is unsure.", "The remaining notes are on the crystal's structure and ground state.", "At its size, the gap in r²SCAN is typically 20 to 40% too narrow, by our tests, and can be under half the real one."]}, "run_times": {"this_property": ["r²SCAN relaxation in a fixed cell, 7 runs (14 atoms, 120 k-points): from 14 s (1 step) to 22 s (5 steps) on 16 vCPUs (AMD EPYC), summing to 2.1 min.", "r²SCAN single point with band energies, 3 runs (14 atoms, 81 k-points, bands at 60 k-points): 12 to 15 s each on 16 vCPUs (AMD EPYC), summing to 42 s.", "Together these used 45 vCPU-minutes."]}}